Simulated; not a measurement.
{"formula": "Sc2S3", "space_group": "C2/m", "property": "point defect", "of": {"defect": "Zn on Sc's site", "site": ["Sc", "4g", 0, 0.3328, 0]}, "method": {"name": "r²SCAN supercell at one k-point, searched from several starting structures in PBEsol, corrected for its size, and set against HSE06's band edges", "program": "VASP 6.6.1, with our DFT code for the band edges and the permittivity, and pydefect 0.10.1 for the correction", "known_error": "Twenty-four acceptors' levels were 0.26 eV from measured ones on average, and mostly too deep; formation energies were 0.5 eV off for Schottky and Frenkel pairs, nearly all in halides, and a like calculation of neutral oxygen vacancies was 0.8 eV off."}, "notes": ["Charges from +1 to −1 were calculated, in a supercell of 50 atoms whose images lie 10.4 Å apart. There, at one mean-value k-point, away from Γ, VASP relaxed twelve defect structures with PBEsol, and then, with r²SCAN, the best at each charge that the defect held. A relaxation stops, often at its first step in the second functional, once it is predicted to gain under 4 meV more in the first or 8 meV in the second, and that gain is counted. One that runs out of steps may have up to 50 meV left. The size correction (after Kumagai and Oba) uses a static permittivity of 20 to 22 by axis. Of three sites it is on the one that is lowest at a charge of −1, by 0.08 and 0.12 eV in PBEsol. Its other charges were started only there, and on another site its levels may differ.", "This Zn has no valence electron left to give once the defect's charge is −1, so at +1 the further holes are on the host's atoms. Only the nearest neighbours are listed, so longer bonds may be left out.", "The remaining notes are on the crystal's structure and ground state.", "The gap in r²SCAN is typically 20 to 30% too narrow, by our tests."], "caution": "Some of these results are doubtful; see the notes after them.", "values": {"host_band_gap_eV": 1.92, "stable_charges": [1, -1], "further_charges_may_be_stable": true, "transition_levels": [{"charges": "+1/-1", "above_valence_band_eV": 0.29, "below_conduction_band_eV": 1.62}], "formation_energy_with_fermi_level_at_valence_band_top_eV": {"+1": 1.53, "-1": 2.12}, "formation_energy_with_fermi_level_in_mid_gap_eV": 1.16, "growth_for_these_energies": {"favours_the_defect": "most", "chemical_potentials_from_elements_at_0_K_eV": {"Zn": -1.96, "Sc": -5.48}, "in_equilibrium_with": ["elemental S", "solid ZnS from the Materials Project"]}}, "structure": {"cell": {"a": 6.404, "b": 11.076, "c": 6.37, "beta": 109.55}, "sites": [["Sc", "2a", 0, 0, 0], ["Sc", "2d", 0, 0.5, 0.5], ["Sc", "4g", 0, 0.3328, 0], ["S", "4i", 0.2622, 0, 0.7556], ["S", "8j", 0.2487, 0.338, 0.7595]], "relaxed_in": "r²SCAN", "starting_structure": "a calculated one from the Materials Project"}, "ground_state": {"method": "r²SCAN", "program": "our DFT code", "energy_above_hull_meV_per_atom": 0, "magnetic_order": "none"}, "notes_on_the_results": {"notes": ["Aligned by the mean electrostatic potential, HSE06's valence-band top lies 0.30 eV below r²SCAN's, and its conduction-band bottom 0.29 eV above r²SCAN's, whose gap is 1.33 eV with the supercell's settings. Unless it is said below, a deep level stays put while those edges move, so its depth changes by that edge's shift.", "The level (+1/−1) takes more than one electron at once, but there the charge 0 lies 0.02 eV higher with its hole self-trapped (and its self-interaction taken out), so near that a negative U isn't shown.", "At a charge of −1, it has 4 S at 2.39 Å, where Sc had 6 S at 2.55 to 2.62 Å (of which 2 S are now 3.09 Å away), and lies 0.5 Å off the site. At a charge of +1, it has 4 S at 2.25 to 2.40 Å, where Sc had 6 S at 2.55 to 2.62 Å (of which 2 S are now 3.11 to 3.71 Å away), and lies 1.1 Å off the site, and one S atom has moved 1.1 Å towards the defect's site, and two S have formed a bond of 2.11 Å.", "The following capture's numbers are only for information, and aren't settled, since one of its two states is never stable. At a charge of 0 the defect can capture an electron from the conduction-band bottom, which frees 1.65 eV. The atoms then move, by 4.6 amu^½ Å in mass-weighted distance, and give 0.51 eV to phonons, so the emission peaks at 1.13 eV. Of that relaxation, 0.17 eV is the correction for the cell's size, mostly for the ions' polarisation beyond it. The motion and its forces are only those within the cell. By the forces that set off that motion, the phonons' mean energy is 30 meV, and so the Huang–Rhys factor is 17. That makes the band 0.29 eV wide at half its height in the cold, and 0.40 eV at 300 K. The two states' parabolas cross 0.63 eV up, which is the classical barrier to capture without light. Any error in HSE06's gap passes into these energies. This capture is at the level (0/−1), 0.27 eV above the valence-band top and 1.65 eV below the conduction-band bottom. That isn't among the levels above, since the state at a charge of 0 misses being stable by 0.02 eV where it comes nearest. In that state the hole traps itself. 47% of its orbital is on one S, with 21% in all on two more S nearby. The first S's bond to Zn, of 2.39 Å, lengthens by 0.39 Å, and its 3 bonds to Sc, of 2.55 to 2.62 Å, lengthen by between 0.03 and 0.07 Å.", "With the Fermi level at the valence-band top, the formation energy is 1.85 eV at a charge of 0. By these runs that charge is never stable.", "Another form of this crystal is 4 meV per atom lower, so this one may be unstable to a distortion that this supercell can't hold."]}, "run_times": {"this_property": ["Our DFT code, r²SCAN single point (10 atoms, 36 k-points): 8 s on 4 vCPUs (AMD EPYC).", "Our DFT code, HSE06 single point with band energies (10 atoms, 80 k-points, bands at 2 k-points): 86 s on 16 vCPUs (AMD EPYC).", "Our DFT code, r²SCAN single point with band energies (10 atoms, 100 k-points, bands at 4 k-points): 8 s on 4 vCPUs (AMD EPYC).", "Our DFT code, r²SCAN DFPT Γ-point phonons, permittivity and Born charges with their ground state (10 atoms, 80 k-points, further k-points of its own for the field's response): 44 s on 16 vCPUs (AMD EPYC).", "pydefect, finite-size charge corrections, 19 runs: 2 to 3 s each on 4 vCPUs (AMD EPYC), summing to 43 s.", "Its runs, timed or not, include those on the perfect crystal, and any on an element, but not those behind its hull of competing phases."]}}